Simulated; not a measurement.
{"formula": "Bi2Po2S", "space_group": "R-3m", "property": "Bader charges", "method": {"name": "r²SCAN+rVV10, with Bader's analysis of the density", "program": "our DFT code", "known_error": "In our tests on over 100 crystals, our DFT code's and VASP's mean charges of an element differed by 0.01 e in the median, and by about 0.3 e at most, in perchlorates, where our DFT code's match a calculation with all the electrons."}, "notes": ["A Bader charge is not an oxidation state: in a salt it's usually smaller, and in an alloy it also counts how the atoms share the space.", "Our own script averages the atoms' charges, and gives any maximum of the density on a bond between two like atoms of a non-metal or metalloid to those atoms.", "The values leave out spin–orbit coupling.", "The remaining notes are on the crystal's structure and ground state.", "Nearly all the compounds of Po from which the hull is built are copies of like elements' compounds, so a missing competing phase is likelier than usual.", "Without spin–orbit coupling, the gap in r²SCAN+rVV10 of a compound of Pb, Bi or Po can be far wider than the real one, as it is in PbTe and Bi₂Te₃.", "With spin–orbit coupling a gap in r²SCAN+rVV10 is usually too narrow, so it needn't be nearer the real one than the gap without."], "structure": {"cell": {"a": 4.32, "c": 30.636}, "sites": [["Bi", "6c", 0, 0, 0.3886], ["Po", "6c", 0, 0, 0.2174], ["S", "3a", 0, 0, 0]], "relaxed_in": "r²SCAN+rVV10", "starting_structure": "a guess, made by putting other elements into another crystal's structure, with its cell estimated from like compounds, by learned potentials and a fit to DFT's volumes"}, "values": {"mean_charges_e": {"Bi": 0.82, "Po": -0.33, "S": -0.99}, "mean_basin_volumes_Å3": {"Bi": 26.5, "Po": 42.4, "S": 27.1}}, "ground_state": {"method": "r²SCAN+rVV10", "program": "our DFT code", "energy_above_hull_meV_per_atom": 0, "magnetic_order": "none"}, "notes_on_the_results": {"notes": ["The remaining notes are on the crystal's structure and ground state.", "Spin–orbit coupling takes the ground state's density of states at the Fermi level from 0.00 to 0.03 per eV per atom."]}, "run_times": {"this_property": ["Our DFT code, r²SCAN+rVV10 single point with Bader charges (5 atoms, 338 k-points): 31 s on 4 vCPUs (Intel Xeon)."]}}